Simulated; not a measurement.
{"formula": "Ag2Al2TeS3", "space_group": "C2", "property": "doping limits", "method": {"name": "r²SCAN supercells of the charged native defects, at one k-point, corrected for their size, and set against HSE06's band edges", "program": "VASP 6.6.1, with our DFT code for the band edges and the permittivity, and pydefect 0.10.1 for the correction", "known_error": "Where two crystals' limits differed by 0.75 eV or more, the one with the lower value had reached the higher measured carrier density in 26 of 26 p-type pairs, mostly against three oxides, and 36 of 47 n-type ones, and in wide gaps the limits can be too hopeful by 0.7 eV or more."}, "notes": ["The limits are from vacancies of Ag, Al, Te and S; interstitial Ag, Al, Te and S; the antisites S on Ag, S on Al, Te on Ag, Te on Al, Ag on S, Ag on Te, Al on S, Al on Te, Al on Ag and Ag on Al. Net charges are in brackets, with any spin. With its electrons paired, each is taken at its usual charges, or, if it has none, at growing charges of both signs, up to one that is too great for it, and beyond 4 only as far as its ions' full charges lead. Unpaired electrons are tried where one of those states has a level for them. A listed state needn't be the defect's stable one anywhere in the gap, and at a high charge may include carriers that the host traps beside it. The supercell has 48 atoms, and its images lie 10.7 Å apart. There, at one mean-value k-point, away from Γ, VASP relaxed 109 defect structures with PBEsol, and then, with r²SCAN, each defect's best at each charge that it held. A relaxation stops, often at its first step in the second functional, once it is predicted to gain under 4 meV more in the first or 8 meV in the second, and that gain is counted. One that runs out of steps may have up to 50 meV left. The size correction (after Kumagai and Oba) uses a static permittivity of 8.0 to 8.7 by axis.", "A limit is the Fermi level at which the first of these native defects costs nothing, and says nothing of whether a dopant dissolves or is shallow.", "The remaining notes are on the crystal's structure and ground state.", "r²SCAN puts Cu's and Ag's filled d levels too high, so such a compound's gap is typically 0.6 to 1.1 eV too narrow, and can close."], "caution": "Some of these results are doubtful; see the notes after them.", "values": {"host_band_gap_eV": 2.6, "p_type_limit_above_valence_band_eV": 0.29, "n_type_limit_below_conduction_band_eV": 0.95, "growth_for_these_limits": "the best for each doping"}, "structure": {"cell": {"a": 12.043, "b": 5.796, "c": 6.028, "beta": 117.45}, "sites": [["Ag", "4c", 0.1412, 0, 0.8708], ["Al", "4c", 0.1313, 0.544, 0.3967], ["Te", "2a", 0, 0.3008, 0], ["S", "2b", 0, 0.7446, 0.5], ["S", "4c", 0.2496, 0.2874, 0.6989]], "relaxed_in": "r²SCAN", "starting_structure": "a calculated one from the Open Quantum Materials Database"}, "ground_state": {"method": "r²SCAN", "program": "our DFT code", "energy_above_hull_meV_per_atom": 49, "magnetic_order": "none"}, "notes_on_the_results": {"notes": ["Aligned by the mean electrostatic potential, HSE06's valence-band top lies 0.45 eV below r²SCAN's, and its conduction-band bottom 0.09 eV above r²SCAN's, whose gap is 2.06 eV with the supercell's settings. These values leave out spin–orbit coupling, which narrows the ground state's gap by 0.05 eV. The chemical potentials are bounded by the crystal's competing phases, calculated in our DFT code with r²SCAN at 0 K. Any lower form of its own formula is ignored. These energies put the crystal 49 meV per atom above its competing phases of other formulas, so it is taken as level with them, which narrows the chemical potentials' range or fixes them.", "p-type limit: 0.29 eV, counted from the valence-band top into the gap. With the Fermi level there, Al on Ag (2+) costs nothing. This is with chemical potentials, counted from the elements at 0 K, of −0.15 eV for Ag, −1.95 eV for Al, 0.00 eV for Te and −0.77 eV for S, in equilibrium with elemental Te, solid Ag₂Te from our own calculations, solid Al₂S₃ from the Materials Project and solid AgAlS₂ from the Materials Project. The limit depends on how stable solid Ag₂Te really is, for which only a predicted structure was used.", "In that growth, with the Fermi level at the valence-band top, the formation energies, in the order in which the donors would pin it, are −0.58 eV for Al on Ag (2+), −0.08 eV for interstitial Ag (+), 0.23 eV for Te on Ag (2+, spin 1/2), 0.39 eV for interstitial Al (3+), 0.52 eV for the S vacancy (2+), 0.66 eV for the Te vacancy (2+), 1.05 eV for Ag on S (3+), 1.10 eV for Ag on Te (3+), 0.39 eV for Te on Ag (+), 1.37 eV for Te on Ag (3+), 1.61 eV for interstitial Al (2+, spin 1/2), 2.48 eV for Al on S (3+), 1.73 eV for Te on Al (2+, spin 1/2), 2.98 eV for Al on Te (3+), 1.16 eV for Al on Ag (+, spin 1/2), 2.32 eV for Ag on Te (2+, spin 1/2), 2.40 eV for Ag on S (2+, spin 1/2), 1.31 eV for Te on Al (+), 1.39 eV for Ag on S (+), 1.66 eV for S on Ag (+), 1.66 eV for Ag on Te (+), 3.40 eV for Al on S (2+, spin 1/2), 3.47 eV for S on Al (2+, spin 1/2), 3.97 eV for Al on Te (2+, spin 1/2), 2.23 eV for the S vacancy (+, spin 1/2), 2.28 eV for the Te vacancy (+, spin 1/2), 3.14 eV for S on Al (+), 3.90 eV for Al on S (+) and 4.24 eV for Al on Te (+). Where a defect costs more at a greater charge, by these energies it never takes that charge with the Fermi level in the gap. For Al on S (5+), a lower form of Al on Te (3+) and Al on Te (5+) there is only a rough estimate from PBEsol, by which each would pin the Fermi level later. Al on Ag (2+) has 3 S at 2.33 to 2.37 Å and 1 Te at 2.64 Å, where Ag had 3 S at 2.56 to 2.61 Å and 1 Te at 2.79 Å.", "n-type limit: 0.95 eV, counted from the conduction-band bottom into the gap. With the Fermi level there, the Ag vacancy (−) costs nothing. This is with chemical potentials, counted from the elements at 0 K, of 0.00 eV for Ag, −1.49 eV for Al, −0.31 eV for Te and −1.08 eV for S, in equilibrium with elemental Ag, solid Ag₂Te from our own calculations, solid Al₂S₃ from the Materials Project and solid AgAlS₂ from the Materials Project.", "In that growth, with the Fermi level at the conduction-band bottom, the formation energies, in the order in which the acceptors would pin it, are −0.95 eV for the Ag vacancy (−), −0.39 eV for Ag on Al (2−), 0.01 eV for the Al vacancy (3−), 0.63 eV for the Al vacancy (2−, spin 1/2), 1.19 eV for interstitial S (2−), 0.62 eV for Ag on Al (−, spin 1/2), 1.26 eV for the Te vacancy (2−), 1.47 eV for the S vacancy (2−), 2.50 eV for the Te vacancy (3−, spin 1/2), 2.74 eV for Ag on Te (3−), 3.46 eV for Ag on S (3−), 5.03 eV for Ag on S (4−, spin 1/2), 2.55 eV for Ag on Te (2−, spin 1/2), 4.28 eV for Al on Te (3−), 1.53 eV for the S vacancy (−, spin 1/2), 3.11 eV for Ag on S (2−, spin 1/2), 1.55 eV for the Te vacancy (−, spin 1/2), 1.70 eV for interstitial S (−, spin 1/2), 5.13 eV for Al on S (3−), 3.70 eV for Al on Te (2−, spin 1/2), 1.88 eV for Ag on S (−), 4.55 eV for Al on S (2−, spin 1/2), 2.39 eV for Ag on Te (−), 3.84 eV for Al on Te (−) and 3.90 eV for Al on S (−). Where a defect costs more at a greater charge, by these energies it never takes that charge with the Fermi level in the gap. For interstitial Te (2−) there is only a rough estimate from PBEsol, by which it would pin the Fermi level later. Around the Ag vacancy (−), its 3 nearest S (at first 2.56 to 2.61 Å away) move about 0.05 Å inwards, and its nearest Te (at first 2.79 Å away) moves about 0.3 Å inwards.", "HSE06 often falls short in a gap this wide. DD-RSH-CAM, a hybrid whose exact exchange follows the crystal's screening in r²SCAN, puts the band edges 3.1 eV apart, by our DFT code and without spin–orbit coupling. With its edges in place of HSE06's, the same defects would give a p-type limit of 0.60 eV and an n-type limit of 1.15 eV. In our tests on four oxides and nitrides, published n-type limits lay within about 0.2 eV of DD-RSH-CAM's, and three p-type ones between the two hybrids'.", "S on Ag (3+), S on Ag (2+), S on Al (3+) and Te on Al (3+) are left out, since each doesn't hold that charge here, and takes electrons from the valence band or from distant atoms. Whether a defect holds a charge was tested only in PBEsol or r²SCAN, so a state that is left out might be held with the Fermi level between r²SCAN's band edge and HSE06's. The p-type limit lies beyond r²SCAN's own band edge, so such a state could pin the Fermi level sooner. A hole or an electron in a wide orbital that is made of a band's own states is taken to move with that band's edge from r²SCAN to HSE06. The formation energies above include that change, which is 0.45 eV for S on Al (2+, spin 1/2), 0.91 eV for Te on Ag (3+) and 0.45 eV for Te on Al (2+, spin 1/2)."]}, "run_times": {"this_property": ["Our DFT code, r²SCAN single point (8 atoms, 60 k-points): 9 s on 4 vCPUs (AMD EPYC).", "Our DFT code, HSE06 single point with band energies (8 atoms, 60 k-points, bands at 3 k-points): 64 s on 16 vCPUs (AMD EPYC).", "Our DFT code, r²SCAN single point with band energies (8 atoms, 5×5×5 k-mesh, bands at 4 k-points): 18 s on 4 vCPUs (AMD EPYC).", "Our DFT code, r²SCAN DFPT Γ-point phonons, permittivity and Born charges with their ground state (8 atoms, 96 k-points, further k-points of its own for the field's response): 30 s on 16 vCPUs (AMD EPYC).", "pydefect, finite-size charge corrections, 163 runs: 1 to 3 s each on 4 vCPUs, summing to 5.7 min.", "Our DFT code, r²SCAN DFPT permittivity and Born charges with their ground state (8 atoms, 96 k-points, further k-points of its own for the field's response): 26 s on 16 vCPUs (AMD EPYC).", "Our DFT code, RPA@r²SCAN dielectric matrix at one q-point with its ground state (8 atoms, 4 k-points, 779 empty bands, 150 eV screening cutoff): 12 s on 16 vCPUs (AMD EPYC).", "Our DFT code, DD-RSH-CAM single point (8 atoms, 60 k-points): 46 s on 16 vCPUs (AMD EPYC).", "Our DFT code, DD-RSH-CAM's screened stand-in single point with band energies (8 atoms, 60 k-points, bands at 3 k-points): 65 s on 16 vCPUs (AMD EPYC).", "Its runs, timed or not, include those on the perfect crystal, and any on an element, but not those behind its hull of competing phases."]}}